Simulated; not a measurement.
{"step": "C2H4* + O* → CH2CH* + OH*", "face": "Rh(211)", "about": "Part of a network of reactions for the thermal atomic layer deposition of Rh on itself. The slab was cut from the crystal at rev-vdW-DF2's lattice (a = 3.811 Å), and is 8.4 Å thick, with its lowest 50% of atoms held. It has (111) terraces three atoms wide, between (100) steps. In rev-vdW-DF2's tests of this slab with Cl, CO and an adatom, a finer k-mesh than the energies' moved an energy of adsorption by up to 0.02 eV (1.3%), a wider cell (where the site was the same) by 0.006 eV (0.4%), and more held layers by 0.03 eV (1.7%), where the percentages are of those energies' mean size. The clean slab has no moment in rev-vdW-DF2, but r²SCAN+rVV10 has a magnetic state that is 2 meV an atom lower, which isn't used.", "method": "Plane-wave PAW DFT in our DFT code. rev-vdW-DF2 made the structures and vibrations, from starts that learned potentials proposed, and r²SCAN+rVV10, optB88-vdW and RPBE are single points on those structures. optB88-vdW is close kin to rev-vdW-DF2, so their agreement shows little, and RPBE has no dispersion, so it binds large fragments too weakly. A star marks what is adsorbed. Each fragment is alone in its cell on a clean face, where a film that grows is crowded and rough. Energies are electronic, with no zero-point energy unless they say so. The slab is Rh72, with its lowest 36 atoms held, in a cell of 1.07 nm² by 25 Å, with a dipole correction. Its k-mesh is 2×2 shifted for structures and 3×3 for energies, which are extrapolated from a Gaussian smearing of 0.2 eV. Each energy had a search for lower electronic states. rev-vdW-DF2's also tested for a magnet, and the other methods have spin only where it found one. Wavenumbers are with the slab held still, so by the reduced mass the stretch of a bond to one of its atoms is too low, by up to about half where that atom is much the lighter. Reactants and products are each at their lowest found, and apart, from runs that aren't among those timed here. Atoms count as bonded within 1.22 times the sum of their covalent radii plus 0.1 Å, and hollows of different stacking aren't told apart.", "search": "The learned potential PET-MAD began 18 scans and 40 guesses with the bonds half made, and refined the lowest, which it also tried at 24 other places. Another learned potential climbed from 32 copies of the lowest tops. DFT tried 2 of the lowest paths, and a lower one may exist. Moves between sites and conformers are taken to be faster than the step. One calculator jumped between all these structures, which is the likely cause of any warning on its trajectory's energy.", "known_errors": ["Against 15 barriers of small molecules on Ru, Rh, Ir and NiAl, derived from measurements (three are those of functionals that match molecular beams, one of them RPBE), the mean absolute error was 0.41 eV (46% of the mean size) in rev-vdW-DF2, 0.50 (55%) in r²SCAN+rVV10, 0.35 (39%) in optB88-vdW and 0.16 (18%) in RPBE. On average rev-vdW-DF2 put the 7 from the gas 0.56 eV (77%) too low, the 5 splittings on the surface 0.29 eV (31%) too low and the 3 recombinations 0.28 eV (22%) too high. In rev-vdW-DF2, 29 differences between them of over 0.2 eV (0.87 on average) were 58% off, and 86% had the right sign. So rev-vdW-DF2 missed our pass mark (0.2 eV and 25%, with differences under 50% off and 85% right in sign). RPBE met it. Trends between faces are barely tested. No measured case had a halogen, a precursor or a large ligand, or was on Mo or a silicide.", "A random 162 steps were searched again on PET-MAD alone, about three times as hard and from another seed. In rev-vdW-DF2 its top was over 0.1 eV lower (about 14% of a typical barrier) in 24, and that much higher in 11. Only 10 of the lower ones were converged saddles that lead to the products, and those were at most 0.5 eV lower.", "As a test of the program alone, VASP made r²SCAN+rVV10 single points on the same structures for 1099 steps of smaller fragments without spin. Its barriers differed from our DFT code's by a mean 0.004 eV (0.6% of their mean size), and by at most 0.03."], "outcome": "The top is a saddle that was converged on DFT's forces, with a negative curvature along its mode. DFT relaxations from its two sides gave the structures before and after it. Those could stop at 0.05 eV/Å, so either may be a shelf and no true minimum.", "top_above_the_reactants_eV": {"rev-vdW-DF2": 1.2, "r²SCAN+rVV10": 1.21, "optB88-vdW": 1.29, "RPBE": 1.58, "range": "0.38 eV, 29% of their mean size (0.09 eV without RPBE)"}, "reaction_energy_eV": {"rev-vdW-DF2": -0.12, "r²SCAN+rVV10": -0.17, "optB88-vdW": -0.12, "RPBE": -0.1, "range": "0.07 eV, 55% of their mean size (0.05 eV without RPBE)", "signs": "agree"}, "rates": {"about": "By transition-state theory, at kT/h over the highest in free energy of the top and the two sides, with no tunnelling, diffusion or count of equivalent paths. Where two fragments meet, a constant is per site, and is to be multiplied by both coverages. The adsorbate's atoms vibrate harmonically on a rigid slab, with imaginary modes and those under 50 cm⁻¹ raised to that, which understates the entropy of what is loosely bound.", "°C": [200, 300, 400], "forward": {"rev-vdW-DF2_zero_point_change_to_the_top_eV": -0.18, "rev-vdW-DF2_prefactor_over_the_top_at_300_°C_per_s": "1.1e+12", "log10_rate_constant_per_s": {"rev-vdW-DF2": [1.2, 3.1, 4.5], "r²SCAN+rVV10": [1.1, 3.0, 4.4], "optB88-vdW": [0.2, 2.3, 3.8], "RPBE": [-2.9, -0.2, 1.6], "range": [4.1, 3.3, 2.9], "range_without_RPBE": [1.0, 0.8, 0.7]}}, "backward": {"rev-vdW-DF2_zero_point_change_to_the_top_eV": -0.18, "rev-vdW-DF2_prefactor_over_the_top_at_300_°C_per_s": "1.2e+12", "log10_rate_constant_per_s": {"rev-vdW-DF2": [0.0, 2.1, 3.6], "r²SCAN+rVV10": [-0.7, 1.5, 3.1], "optB88-vdW": [-1.0, 1.3, 2.9], "RPBE": [-3.8, -1.1, 0.9], "range": [3.8, 3.2, 2.7], "range_without_RPBE": [1.0, 0.8, 0.7]}}}, "in_rev-vdW-DF2": {"apart": {"C2H4*": "C to 2 Rh; C to 1 Rh", "O*": "O to 2 Rh", "CH2CH*": "C to 2 Rh; C to 1 Rh", "OH*": "O to 2 Rh"}, "along_the_path": {"before": {"eV_against_the_top_on_the_structures_mesh": -0.48, "parting_C1–H2_Å": 1.1, "forming_H2–O7_Å": 2.11, "bonded": "C to 2 Rh; H to 1 Rh; C to 1 Rh; O to 2 Rh"}, "top": {"eV_against_the_top_on_the_structures_mesh": 0.0, "parting_C1–H2_Å": 1.35, "forming_H2–O7_Å": 1.26, "bonded": "C to 2 Rh; H to 1 Rh; C to 1 Rh; O to 2 Rh"}, "after": {"eV_against_the_top_on_the_structures_mesh": -0.86, "parting_C1–H2_Å": 2.88, "forming_H2–O7_Å": 0.98, "bonded": "C to 3 Rh; H to 1 Rh; C to 1 Rh; O to 2 Rh"}}, "at_the_top": {"bonds_to_the_slab_Å": {"C1–Rh(s)": [2.13, 2.18], "H3–Rh(s)": [1.9], "C4–Rh(s)": [2.13], "O7–Rh(s)": [1.97, 1.98]}, "own_bonds_Å": {"C1–H2": 1.35, "C1–H3": 1.16, "C1–C4": 1.45, "C4–H5": 1.1, "C4–H6": 1.1}, "bader_charge_e": -0.77, "bader_charges_e": {"C1": -0.37, "H2": 0.4, "H3": 0.05, "C4": -0.1, "H5": 0.04, "H6": 0.03, "O7": -0.83}, "work_function_eV": {"clean": 5.15, "with_it": 5.09}, "d_band_centre_of_the_bonded_atoms_when_clean_eV": -1.76, "largest_move_of_a_slab_atom_Å": 0.13, "wavenumbers_cm-1": "1416i 149 186 269 349 382 414 507 557 644 755 873 917 1045 1099 1115 1272 1391 2349 2952 3026", "structure_Å": "C1 0.00 0.00 0.68; H2 -1.13 -0.61 1.08; H3 -0.45 1.02 1.01; C4 1.28 -0.36 1.25; H5 1.44 -1.42 1.48; H6 1.70 0.32 2.01; O7 -2.19 -1.27 1.29; Rh(s) -0.22 -0.87 -1.25; Rh(s) 0.16 1.72 -0.65; Rh(s) 2.26 -0.04 -0.62; Rh(s) -3.69 -0.86 0.08; Rh(s) -1.63 -2.72 0.06"}}, "run_times": ["a search for a fragment's poses with the learned potential PET-MAD (78 atoms): 132 s on 16 vCPUs (AMD EPYC).", "a search for a step's saddles with the learned potential PET-MAD (79 atoms): 2,004 s on 16 vCPUs (Intel Xeon).", "rev-vdW-DF2 search for a saddle and its ends in our DFT code, with the learned potential PET-MAD choosing the steps (79 atoms): 618 s on 16 vCPUs (Intel Xeon).", "rev-vdW-DF2 relaxation of a slab in our DFT code (72 atoms): 34 s on 16 vCPUs (AMD EPYC).", "rev-vdW-DF2 single point on a slab in our DFT code, with a search for lower electronic states, 3 runs (72 to 79 atoms): 25 to 575 s each on 16 vCPUs (AMD EPYC, Intel Xeon).", "r²SCAN+rVV10 single point on a slab in our DFT code, with a search for lower electronic states, 2 runs (72 to 79 atoms): 122 to 483 s each on 16 vCPUs (AMD EPYC, Intel Xeon).", "optB88-vdW single point on a slab in our DFT code, with a search for lower electronic states, 2 runs (72 to 79 atoms): 38 to 61 s each on 16 vCPUs (AMD EPYC).", "RPBE single point on a slab in our DFT code, with a search for lower electronic states, 2 runs (72 to 79 atoms): 29 to 89 s each on 16 vCPUs (AMD EPYC, Intel Xeon).", "searches for saddles and their ends with a learned potential, and not DFT (79 atoms): 13 s on one shared H100.", "rev-vdW-DF2 force constants of an adsorbate by finite differences in our DFT code, 2 runs (79 atoms): 455 to 478 s each on 16 vCPUs (Intel Xeon)."]}